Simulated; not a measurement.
{"title": "an adsorbed RuF taking F from the terrace, and leaving as RuF₂, on RuAl(110) with 1 F on the cell's terrace", "sort": "a metal adatom's uptake of a ligand, and its desorption", "process": "chemical etching, by neutral molecules or atoms in a vacuum, with no ions, light or solvent", "equation": "*RuF + *F → RuF₂(g)", "notation": "A star marks an atom or group that is bound to the metal, and (g) one molecule in the gas. The adatom is written with every ligand that touches it, whether or not that also touches the terrace.", "surface": "RuAl(110), with one Ru adatom as *RuF, and 1 further F on the terrace in each cell (1.0 per nm²). A learned potential relaxed 240 arrangements, and DFT 3 of the lowest that have just those ligands on the adatom, a further F near it and a whole terrace. The lowest that kept those ligands and the terrace in DFT is used, and another form may be lower.", "series": [{"series": "A metal's adatom takes a ligand from the terrace and desorbs (the element that it takes: F; the atoms of that element that it already has: 1; its other ligands, which are O atoms: 0; the atoms of that element on the cell's terrace: 1)", "what_changes": "the metal and its face", "here": "Ru on RuAl(110)"}, {"series": "A metal's adatom takes a ligand from the terrace and desorbs (the metal and its face: Ru on RuAl(110); the atoms of that element that it already has: 1; its other ligands, which are O atoms: 0; the atoms of that element on the cell's terrace: 1)", "what_changes": "the element that it takes", "here": "F"}, {"series": "A metal's adatom takes a ligand from the terrace and desorbs (the metal and its face: Ru on RuAl(110); the element that it takes: F; its other ligands, which are O atoms: 0; the atoms of that element on the cell's terrace: 1)", "what_changes": "the atoms of that element that it already has", "here": 1}, {"series": "A metal's adatom takes a ligand from the terrace and desorbs (the metal and its face: Ru on RuAl(110); the element that it takes: F; the atoms of that element that it already has: 1; its other ligands, which are O atoms: 0)", "what_changes": "the atoms of that element on the cell's terrace", "here": 1}], "method": {"slab": "The slab was cut from the bulk crystal, with 4 atomic layers. The lowest 2 are held at the bulk's places. For this record DFT relaxed all but the 32 held atoms of the slab's 67 (Al₃₂Ru₃₃F₂), in a periodic cell of 11.91 by 10.31 Å at 125° (1.00 nm²) that is 22.5 Å high.", "dft": "Plane-wave PAW DFT, with a cutoff of 570 eV (around which the plane waves fade out), a 3×3 mesh of k-points centred on Γ, Gaussian smearing of 0.2 eV and a dipole correction. Each gas is one molecule in a box, at the same cutoff. Structures were converged on r²SCAN+rVV10's own forces, to 0.03 eV/Å unless a doubt says otherwise, by our optimiser, in which a learned potential only chooses the next point. Each energy is then a single point with a search for lower electronic states, magnetic ones included. The values in rev-vdW-DF2 and RPBE are such single points on r²SCAN+rVV10's structures, and not those methods' own minima or saddles. RPBE has no dispersion term, so can put a state that dispersion binds, as it does a large adsorbed molecule, far too high.", "search": "Paths were searched with the potential PET-MAD (PET-MAD-S 1.6, learned from r²SCAN without spin), with D3(BJ) added. From 2 choices of reacting atoms it relaxed 80 poses with the bonds half made, tried to climb from 2 of them to saddles, and drove the bonds from 10 other starts, and found 10 paths, repeats included. The choices were of these sorts: with F pulled along the terrace; with F pulled off the terrace. 2 of the lowest paths were then tried in DFT. The record gives the lowest, preferring those without side reactions. Each saddle has a negative curvature in DFT, and was followed down on both sides. A lower path, or another reaction altogether, may exist. Beside those counts, a second search from 22 new starts, with another learned potential, offered DFT one further path. The path that is given came from it. A further search with the first potential set a terrace's F down all around the group, and pulled it in from 2 places where it came to rest. That gave no path, or none that looked clearly better, for DFT to follow. Lastly, a learned potential tried 258 hops, turns and uptakes, in search of a lower route, with any minima that the terrace's symmetry or an exchange of like atoms relates taken as one. That gave none that DFT confirmed as clearly lower.", "zero_point_terms": "They are harmonic, from the vibrations of 9 atoms at and around the reacting bonds, with all the others held.", "warnings": "The optimiser's points go through the program's interface for dynamics, which can warn of a trajectory's energy whenever the search jumps to an unrelated structure. A real change of electronic state at a given structure shows against its single point, and is then listed as a doubt."}, "known_errors": ["This sort of step hasn't been checked against measurements. In a related check of 14 measured bonds of H, O, Cl and I atoms to metals, r²SCAN+rVV10 overbound by a mean 12% (28% in the four with a halogen), where RPBE erred by 5%.", "In 25 such steps whose site and path were searched again, from other seeds and harder, the barrier moved by a mean 0.09 eV (16%). It fell by 0.1 to 0.2 eV in four, and rose by 0.1 to 0.5 eV in six. ", "Energies are electronic ones, extrapolated to no smearing, with no zero-point, thermal or entropy terms and no spin–orbit coupling. They hold for this slab and coverage, and the slab's size wasn't varied for this case.", "The adatom stands for one that a step edge, an ion or earlier etching has supplied, and the cost of making it isn't included. Real metals often etch through a thicker reacted layer, or as dimers and trimers, which weren't calculated."], "doubts": ["The leaving molecule has an open shell, for which semilocal DFT without spin–orbit coupling is less sure. That bears only on the energies to the gas.", "Some of these results are doubtful; see the notes after them."], "reacting_bonds": {"mechanism_searched": "The adatom binds one more F, which may also stay bound to the terrace. The path ends at the adsorbed RuF₂, if that has a minimum, and the desorption is then given only as an energy.", "bonds_to_form": ["Ru65–F67"], "bonds_free_to_break_or_stay": ["Ru52–F67", "Ru54–F67"]}, "outcome": "One saddle was found on the path. The step's largest rise is from the surface before the step to the products apart. The path's end is barely a minimum, and would hardly last. At the path's end the new ligand is clear of the terrace.", "values": [{"quantity": "barrier", "definition": "The energy of the saddle less that of the surface before the step.", "eV": {"r²SCAN+rVV10": 1.05, "rev-vdW-DF2": 0.96, "RPBE": 0.74}, "agreement": "The slab's 2 methods with dispersion span 0.09 eV, or 9% of r²SCAN+rVV10's value.", "zero_point_term_to_add_eV": {"r²SCAN+rVV10": 0.0}}, {"quantity": "reverse barrier", "definition": "The energy of the saddle less that of the path's end.", "eV": {"r²SCAN+rVV10": 0.02, "rev-vdW-DF2": 0.01, "RPBE": 0.04}, "agreement": "The slab's 2 methods with dispersion span 0.01 eV.", "zero_point_term_to_add_eV": {"r²SCAN+rVV10": -0.01}}, {"quantity": "largest rise", "definition": "Each method's own largest rise from one state to a later one, between the reactants and the products, among the states that it calculated. In r²SCAN+rVV10 it's from the surface before the step to the products apart.", "eV": {"r²SCAN+rVV10": 4.54, "rev-vdW-DF2": 4.8, "RPBE": 3.55}, "agreement": "The slab's 2 methods with dispersion span 0.26 eV, or 6% of r²SCAN+rVV10's value.", "zero_point_term_to_add_eV": {"r²SCAN+rVV10": -0.04}}, {"quantity": "reaction energy", "definition": "The energy of the products apart less that of the surface before the step. It's negative where the step releases energy. The surface after was relaxed from this path's end, and may not be in its lowest form.", "eV": {"r²SCAN+rVV10": 4.54, "rev-vdW-DF2": 4.8, "RPBE": 3.55}, "agreement": "The slab's 2 methods with dispersion agree on the sign, and span 0.26 eV, or 6% of r²SCAN+rVV10's value. RPBE, without dispersion, has the same sign as r²SCAN+rVV10.", "zero_point_term_to_add_eV": {"r²SCAN+rVV10": -0.04}}, {"quantity": "reaction energy before anything leaves", "definition": "The energy of the path's end less that of the surface before the step. The path's end may not be the adsorbed product's lowest form.", "eV": {"r²SCAN+rVV10": 1.02, "rev-vdW-DF2": 0.94, "RPBE": 0.7}, "agreement": "The slab's 2 methods with dispersion agree on the sign, and span 0.08 eV, or 8% of r²SCAN+rVV10's value. RPBE, without dispersion, has the same sign as r²SCAN+rVV10.", "zero_point_term_to_add_eV": {"r²SCAN+rVV10": 0.0}}, {"quantity": "desorption energy of what leaves", "definition": "The energy of the products apart less that of the path's end. It includes the surface's relaxation afterwards, and no barrier to it was searched for. The path's end may not be the adsorbed product's lowest form.", "eV": {"r²SCAN+rVV10": 3.51, "rev-vdW-DF2": 3.85, "RPBE": 2.85}, "agreement": "The slab's 2 methods with dispersion agree on the sign, and span 0.34 eV, or 10% of r²SCAN+rVV10's value. RPBE, without dispersion, has the same sign as r²SCAN+rVV10.", "zero_point_term_to_add_eV": {"r²SCAN+rVV10": -0.04}}, {"quantity": "reaction energy to the lowest adsorbed product found", "definition": "The energy of the lowest adsorbed product of a separate search, to which no path was calculated, less that of the surface before the step. In it the adatom is on 4 terrace atoms, and has F at 2.04 Å (on 1 terrace atom) and F at 2.04 Å (on 1 terrace atom).", "eV": {"r²SCAN+rVV10": 0.1, "rev-vdW-DF2": 0.01, "RPBE": 0.14}, "agreement": "The slab's 2 methods with dispersion agree on the sign, and span 0.09 eV. RPBE, without dispersion, has the same sign as r²SCAN+rVV10."}, {"quantity": "desorption energy from the lowest adsorbed product found", "definition": "The energy of the products apart less that of this adsorbed product. No barrier to it was searched for.", "eV": {"r²SCAN+rVV10": 4.44, "rev-vdW-DF2": 4.78, "RPBE": 3.4}, "agreement": "The slab's 2 methods with dispersion agree on the sign, and span 0.34 eV, or 8% of r²SCAN+rVV10's value. RPBE, without dispersion, has the same sign as r²SCAN+rVV10."}], "rate_constants": {"about": "log₁₀ of rates in s⁻¹ over one saddle at one site, by harmonic transition-state theory. Each takes its method's energies, and r²SCAN+rVV10's quantum vibrations of the atoms that the zero-point terms cover, with those under 50 cm⁻¹ raised to that. The spread is that of the methods with dispersion. It isn't the whole error, since tunnelling, other paths, anharmonic motion and the other atoms' entropy are left out. None is given where a barrier is too low for the theory, or from a molecule that the method binds by under 3kT. They haven't been checked against measurements, and aren't rates of growth or etching.", "tables": [{"of": "From the surface before the step over the saddle. The products lie above this saddle, so the whole step can be far slower.", "rates": [{"celsius": 25, "log10_per_second": {"r²SCAN+rVV10": -5.4, "rev-vdW-DF2": -3.9, "RPBE": -0.3}, "spread_in_decades": 1.5}, {"celsius": 250, "log10_per_second": {"r²SCAN+rVV10": 2.2, "rev-vdW-DF2": 3.1, "RPBE": 5.1}, "spread_in_decades": 0.9}, {"celsius": 600, "log10_per_second": {"r²SCAN+rVV10": 6.2, "rev-vdW-DF2": 6.7, "RPBE": 8.0}, "spread_in_decades": 0.5}]}]}, "notes": ["In rev-vdW-DF2 the atoms' moments differ much from r²SCAN+rVV10's in the surface before the step, the saddle, the path's end and the surface after the step.", "In RPBE the atoms' moments differ much from r²SCAN+rVV10's in the surface before the step, the saddle, the path's end and the surface after the step."], "states": {"about": "All of these are r²SCAN+rVV10's, unless a key names another method. An atom's number is its place in the cell, and a bonded neighbour is any atom within about 1.3 times the sum of the covalent radii, which at a saddle can be a mere contact. Energies count from the surface before the step, with any arriving gas far away. An imaginary wavenumber is from DFT's curvature along a direction that the optimiser's model gave, so its size is a lower limit. Atoms' moments are Hirshfeld's. Where a molecule has no bound empty level, its LUMO is a state of its box. A d band's centre is taken from 10 eV below the Fermi level to 5 eV above. The dipole is the whole cell's, and is positive where its positive end is on top.", "in_order": [{"state": "the surface before the step", "is": "a minimum", "energy_eV": 0.0, "lengths_Å": {"Ru65–F67": 3.38, "Ru52–F67": 2.38, "Ru54–F67": 2.38}, "bonded_neighbours_Å": {"Ru52": "F67 2.38, Al58 2.49, Al44 2.55, Al60 2.59, Al42 2.60, Al63 2.64, Al57 2.72, Ru54 2.86, Ru37 2.94, Ru36 2.97, Ru50 3.04", "Ru54": "F67 2.38, Al62 2.49, Al44 2.55, Al60 2.59, Al46 2.60, Al59 2.64, Al57 2.72, Ru52 2.86, Ru39 2.94, Ru38 2.97, Ru56 3.04", "Ru65": "F66 1.87, Ru51 2.35, Ru49 2.35, Al64 2.53, Al57 2.74", "F67": "Al57 1.77, Ru52 2.38, Ru54 2.38"}, "bader_charges_e": {"Ru52": -1.55, "Ru54": -1.54, "Ru65": -0.11, "F67": -0.85}, "moments_muB": {"cell": -0.71, "Ru52": -0.41, "Ru54": -0.41, "Ru65": -0.84, "F67": -0.02}, "work_function_eV": 5.64, "d_band_centres_from_the_fermi_level_eV": {"Ru52": -1.22, "Ru54": -1.22, "Ru65": -1.62}, "cell's_moment_by_method_muB": {"r²SCAN+rVV10": 0.7, "rev-vdW-DF2": 0.0, "RPBE": 0.0}, "dipole_e_Å": -0.45}, {"state": "the path's start", "is": "a minimum", "energy_eV": 0.0, "lengths_Å": {"Ru65–F67": 3.39, "Ru52–F67": 2.38, "Ru54–F67": 2.38}}, {"state": "the saddle", "is": "a saddle", "energy_eV": 1.05, "lengths_Å": {"Ru65–F67": 1.91, "Ru52–F67": 3.95, "Ru54–F67": 3.95}, "angles_deg": {"Ru52–F67–Ru65": 104, "Ru54–F67–Ru65": 104}, "imaginary_wavenumber_per_cm": 69, "bonded_neighbours_Å": {"Ru52": "Al58 2.54, Al57 2.55, Al44 2.57, Al42 2.57, Al60 2.59, Al63 2.60, Ru37 2.93, Ru54 2.97, Ru50 2.99, Ru36 2.99", "Ru54": "Al62 2.54, Al57 2.55, Al44 2.57, Al46 2.57, Al60 2.59, Al59 2.60, Ru39 2.93, Ru52 2.97, Ru56 2.99, Ru38 2.99", "Ru65": "F66 1.88, F67 1.91, Ru51 2.34, Ru49 2.34, Al57 2.76, Al64 2.91", "F67": "Ru65 1.91"}, "bader_charges_e": {"Ru52": -1.85, "Ru54": -1.85, "Ru65": 0.64, "F67": -0.63}, "moments_muB": {"cell": -0.25, "Ru52": -0.25, "Ru54": -0.25, "Ru65": -1.08, "F67": -0.11}, "work_function_eV": 5.84, "dipole_e_Å": -0.56, "other_bonds_since_the_reactants": "Al57–F67 parted"}, {"state": "the path's end", "is": "a minimum", "energy_eV": 1.02, "lengths_Å": {"Ru65–F67": 1.88, "Ru52–F67": 4.51, "Ru54–F67": 4.51}, "bonded_neighbours_Å": {"Ru52": "Al58 2.54, Al57 2.56, Al44 2.57, Al42 2.58, Al60 2.59, Al63 2.60, Ru37 2.94, Ru54 2.96, Ru50 2.99, Ru36 2.99", "Ru54": "Al62 2.54, Al57 2.56, Al44 2.57, Al46 2.58, Al60 2.59, Al59 2.60, Ru39 2.94, Ru52 2.96, Ru56 2.99, Ru38 2.99", "Ru65": "F66 1.88, F67 1.88, Ru51 2.35, Ru49 2.35, Al57 2.85, Al64 2.86", "F67": "Ru65 1.88"}, "bader_charges_e": {"Ru52": -1.83, "Ru54": -1.83, "Ru65": 0.71, "F67": -0.59}, "moments_muB": {"cell": -0.29, "Ru52": -0.27, "Ru54": -0.27, "Ru65": -1.12, "F67": -0.12}, "work_function_eV": 5.88, "dipole_e_Å": -0.58, "other_bonds_since_the_reactants": "Al57–F67 parted"}, {"state": "the surface after the step", "is": "a minimum", "bonded_neighbours_Å": {"Ru52": "Al44 2.58, Al42 2.58, Al57 2.58, Al58 2.58, Al63 2.58, Al60 2.58, Ru37 2.97, Ru36 2.98, Ru54 2.98, Ru50 2.98", "Ru54": "Al44 2.58, Al46 2.58, Al62 2.58, Al57 2.58, Al59 2.58, Al60 2.58, Ru39 2.97, Ru38 2.97, Ru52 2.98, Ru56 2.98"}, "bader_charges_e": {"Ru52": -1.83, "Ru54": -1.83}, "moments_muB": {"cell": 0.0, "Ru52": -0.3, "Ru54": -0.3}, "work_function_eV": 4.83, "cell's_moment_by_method_muB": {"r²SCAN+rVV10": 0.0, "rev-vdW-DF2": 0.0, "RPBE": 0.0}, "dipole_e_Å": 0.0}, {"state": "the leaving gas", "is": "a molecule of RuF₂", "lengths_Å": {"Ru65–F67": 1.87}, "bonded_neighbours_Å": {"Ru65": "F67 1.87, F66 1.87", "F67": "Ru65 1.87"}, "bader_charges_e": {"Ru65": 1.27, "F67": -0.64}, "moments_muB": {"molecule": 4.0, "Ru65": 3.52, "F66": 0.24, "F67": 0.24}, "homo_lumo_gap_eV": {"r²SCAN+rVV10": 1.95}}]}, "structures": {"about": "Positions in Å of the reacting groups and the atoms that hold them, with the vacuum along +z. The minima and saddles are r²SCAN+rVV10's. The slab is periodic in its plane, so two bonded atoms may be printed a cell apart.", "the path's start": "Ru49 2.90 4.15 12.27; Ru51 6.03 4.15 12.27; Ru52 3.04 8.47 12.29; Ru54 5.89 8.47 12.29; Al57 4.47 6.16 12.42; Al64 4.47 1.97 12.37; Ru65 4.46 3.91 14.00; F66 4.46 3.66 15.85; F67 4.46 7.29 13.79", "the saddle": "Ru49 2.96 4.20 12.32; Ru51 5.97 4.20 12.32; Ru52 2.98 8.47 12.29; Ru54 5.95 8.47 12.29; Al57 4.47 6.40 12.32; Al64 4.47 2.04 12.31; Ru65 4.47 4.31 14.12; F66 4.46 3.30 15.70; F67 4.47 6.01 15.00", "the path's end": "Ru49 2.96 4.21 12.34; Ru51 5.97 4.21 12.34; Ru52 2.98 8.46 12.29; Ru54 5.95 8.46 12.29; Al57 4.47 6.38 12.29; Al64 4.47 2.04 12.29; Ru65 4.47 4.21 14.15; F66 4.47 2.85 15.44; F67 4.47 5.59 15.43"}, "notes_on_the_results": {"doubts": ["In r²SCAN+rVV10 this slab is slightly lower with weak magnetic moments, which may be an artefact of the functional."]}, "run_times": ["search for an adatom's site with the learned potential PET-MAD and D3(BJ), 2 runs (67 atoms): 297 to 302 s each on 16 vCPUs (Intel Xeon).", "r²SCAN+rVV10 relaxation, with the learned potential PET-MAD choosing the steps, 10 runs (64 to 67 atoms): 267 to 2,626 s each on 16 vCPUs (AMD EPYC, AMD EPYC 9755, Intel Xeon, Intel Xeon Platinum 8488C).", "r²SCAN+rVV10 single point, with a search for lower electronic states, 13 runs (64 to 67 atoms): 480 to 3,769 s each on 16 vCPUs (AMD EPYC, AMD EPYC 9755, Intel Xeon, Intel Xeon 6975P-C).", "r²SCAN+rVV10 relaxations of a molecule in the DFT code, from several shapes and spins (3 atoms): 2,332 s on 8 vCPUs (Intel Xeon).", "search for the step's paths with the learned potential PET-MAD and D3(BJ) (67 atoms): 376 s on 16 vCPUs (Intel Xeon).", "starts for a second search with the learned potential PET-MAD and D3(BJ) (67 atoms): 201 s on 8 vCPUs (AMD EPYC).", "searches for saddles and their ends with a learned potential, and not DFT, 6 runs (67 atoms): 23 to 47 s each on one shared H100.", "single points on a second search's paths with the learned potential PET-MAD and D3(BJ) (67 atoms): 24 s on 4 vCPUs (Intel Xeon).", "r²SCAN+rVV10 search for saddles and their ends in the DFT code, with the learned potential PET-MAD choosing the steps (67 atoms): 28,905 s on 16 vCPUs (Intel Xeon).", "r²SCAN+rVV10 relaxation of a molecule in the DFT code, with the learned potential PET-MAD choosing the steps, 2 runs (3 atoms): 42 to 78 s each on 8 vCPUs (AMD EPYC, Intel Xeon).", "r²SCAN+rVV10 single point of a molecule in the DFT code, with a search for lower electronic states, 2 runs (3 atoms): 30 to 43 s each on 8 vCPUs (AMD EPYC, Intel Xeon).", "rev-vdW-DF2 single point of a molecule in the DFT code, with a search for lower electronic states (3 atoms): 64 s on 8 vCPUs (Intel Xeon).", "RPBE single point of a molecule in the DFT code, with a search for lower electronic states (3 atoms): 40 s on 8 vCPUs (Intel Xeon).", "rev-vdW-DF2 single point, with a search for lower electronic states, 2 runs (67 atoms): 257 to 278 s each on 16 vCPUs (Intel Xeon, Intel Xeon 6975P-C).", "RPBE single point, with a search for lower electronic states, 2 runs (67 atoms): 277 to 322 s each on 16 vCPUs (Intel Xeon, Intel Xeon 6975P-C).", "rev-vdW-DF2 single points on 3 structures in the DFT code, with a search for lower electronic states (67 atoms): 1,221 s on 16 vCPUs (Intel Xeon).", "RPBE single points on 3 structures in the DFT code, with a search for lower electronic states (67 atoms): 1,472 s on 16 vCPUs (Intel Xeon).", "r²SCAN+rVV10 force constants by finite differences in the DFT code, 4 runs (64 to 67 atoms): 1,651 to 5,262 s each on 16 vCPUs (AMD EPYC, Intel Xeon, Intel Xeon 6975P-C).", "r²SCAN+rVV10 force constants by finite differences in the DFT code (3 atoms): 283 s on 8 vCPUs (Intel Xeon).", "search for paths from an adatom's other sides with the learned potential PET-MAD and D3(BJ) (67 atoms): 481 s on 16 vCPUs (AMD EPYC).", "relaxations with a learned potential, and not DFT (67 atoms): 1 s on one shared H100.", "r²SCAN+rVV10 rough relaxation of a proposed saddle across its mode in the DFT code, with the learned potential PET-MAD choosing the steps (67 atoms): 986 s on 16 vCPUs (AMD EPYC 9755)."]}